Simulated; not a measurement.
{"formula": "CsMgUBr6", "space_group": "P-31c", "property": "effective masses", "method": {"name": "r²SCAN+U without spin–orbit coupling or phonons, as the bare bands' conductivity masses, averaged over each edge's carriers at 300 K", "program": "The DFT code and BoltzTraP2 26.3.1"}, "notes": ["A carrier's mass is the harmonic mean over directions.", "The distance to the next band is the least at one k-point, among the states within 0.1 eV of the edge.", "A density-of-states mass is that of one band with both spins which would hold as many carriers.", "Spin–orbit coupling splits a degenerate valence top, and can make the holes' density-of-states mass lighter.", "The moments are held in their order, which a real crystal may have lost at 300 K. Another order, even of nearly the same energy, can halve or double a heavy mass.", "Values are capped at 50 mₑ. A heavier mass is only rough, and the interpolation's noise can make it far too light.", "These masses can depend strongly on the U, and with the same U two codes differed by a quarter in one of our tests. Real carriers in such a crystal may hop as small polarons, which are left out.", "In reality an actinide's 5f bands are much changed by spin–orbit coupling and by correlation, which are left out, so the figures for any edge that is made of them are only a rough guide.", "The remaining notes are on the crystal's structure and ground state.", "The ground state's moments on uranium are the spins alone, without the orbital moments that spin–orbit coupling brings. The real moments on uranium, and their order, may be quite different, or they may vanish.", "In our tests on UO₂, CeO₂ and CeF₃, the gap in r²SCAN+U was about 1 to 3 eV too narrow (against the measured gaps in Chen and Kaltsoyannis, J. Phys. Chem. C 126, 11426, 2022; Lukens et al., Chemical Science, 2023; and Itoh et al., Journal of Luminescence, 2009).", "With spin–orbit coupling a gap in r²SCAN+U is usually too narrow, so it needn't be nearer the real one than the gap without.", "r²SCAN+U can choose the wrong magnetic order, or give one to a crystal that really has none."], "caution": "Some of these results are doubtful; see the notes after them.", "values": {"electron_mass_mₑ": 6.2, "electron_masses_by_direction_mₑ": {"in the ab plane": 4.2, "along c": "over 50"}, "electron_density_of_states_mass_mₑ": 6.8, "effective_density_of_conduction_states_at_300_K_per_cm3": 4.5e+20, "conduction_bottom_at": "K", "distance_to_the_next_conduction_band_of_its_spin_eV": 0.0, "distance_to_the_conduction_bottom_of_the_other_spin_eV": 0.23, "hole_mass_mₑ": "over 50", "hole_masses_by_direction_mₑ": {"in the ab plane": "over 50", "along c": "over 50"}, "hole_density_of_states_mass_mₑ": 35, "effective_density_of_valence_states_at_300_K_per_cm3": 5.2e+21, "valence_top_at": "Γ", "distance_to_the_next_valence_band_of_its_spin_eV": 0.0, "distance_to_the_valence_top_of_the_other_spin_eV": 2.47}, "structure": {"cell": {"a": 7.302, "c": 16.185}, "sites": [["Cs", "2b", 0, 0, 0], ["Mg", "2c", "1/3", "2/3", 0.25], ["U", "2d", "2/3", "1/3", 0.25], ["Br", "12i", 0.0239, 0.3811, 0.1513]], "relaxed_in": "r²SCAN+U (U = 1 eV on uranium)", "starting_structure": "a calculated one from the Alexandria database"}, "ground_state": {"method": "r²SCAN+U", "program": "dft", "energy_above_hull_meV_per_atom": 40, "magnetic_order": "ferromagnetic", "kind_of_order_is_decided_in_this_method": false}, "notes_on_the_results": {"notes": ["Electrons, whose edge lies at K: 4.16 mₑ in the ab plane and 370 along c, with a harmonic mean of 6.21. Their density-of-states mass, that of one band with both spins which would hold as many carriers as all their valleys do, is 6.84 mₑ. Two bands of one spin meet at the edge, to within 5 meV. The other spin's edge lies about 0.23 eV higher.", "The valence band comes within 0.02 eV of its top at K too.", "Holes, whose edge lies at Γ: 510 mₑ in the ab plane and 1500 along c, with a harmonic mean of 650. Their band comes within 0.02 eV of that edge at K, where the gap counts as direct. Their density-of-states mass, that of one band with both spins which would hold as many carriers as all their valleys do, is 35.0 mₑ. Two bands of one spin meet at the edge, to within 5 meV. The other spin's edge lies about 2.47 eV lower.", "HSE06 puts the conduction bottom at Γ, so the electrons' masses may differ from these.", "The remaining notes are on the crystal's structure and ground state.", "The magnetic order is undecided, since the lowest states are too close to rank with confidence. The spins lie 7.3 Å or more apart and hardly couple, so they would be paramagnetic at all but the lowest temperatures."], "on_the_method": {"known_error": "We have no test on magnets or on bands as narrow as its electrons' and holes', whose masses depend strongly on the functional and the U, and whose real carriers often hop as small polarons."}}, "run_times": {"this_property": ["r²SCAN+U single point with band energies, 6 runs (18 atoms, 75 k-points, spin-polarised): from 27 s (bands at 2 k-points) to 3.6 min (bands at 320 k-points) on 16 vCPUs, summing to 10 min.", "BoltzTraP2, band interpolation and Boltzmann transport (18 atoms, 20 bands, 82 irreducible k-points): 6 s on 4 vCPUs (AMD EPYC).", "Together these used 2.7 vCPU-hours."]}}